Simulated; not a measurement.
{"formula": "Ni3(SeO3)3·H2O", "space_group": "P-1", "property": "effective masses", "method": {"name": "r²SCAN+U without spin–orbit coupling or phonons, as the bare bands' conductivity masses, averaged over each edge's carriers at 300 K", "program": "The DFT code and BoltzTraP2 26.3.1"}, "notes": ["A carrier's mass is the harmonic mean over directions.", "The distance to the next band is the least at one k-point, among the states within 0.1 eV of the edge.", "The moments are held in their order, which a real crystal may have lost at 300 K. Another order, even of nearly the same energy, can halve or double a heavy mass.", "Values are capped at 50 mₑ. A heavier mass is only rough, and the interpolation's noise can make it far too light.", "These masses can depend strongly on the U, and with the same U two codes differed by a quarter in one of our tests. Real carriers in such a crystal may hop as small polarons, which are left out.", "The remaining notes are on the crystal's structure and ground state.", "In our tests on oxides of divalent Mn or Ni, the gap in r²SCAN with a U was mostly too narrow, by up to 1.8 eV.", "r²SCAN+U can choose the wrong magnetic order, or give one to a crystal that really has none."], "caution": "Some of these results are doubtful; see the notes after them.", "values": {"electron_mass_mₑ": 23, "electron_masses_by_direction_mₑ": {"at 13° from [11−1]": 12, "at 23° from [1−10]": 33, "at 15° from [011]": "over 50"}, "electron_density_of_states_mass_mₑ": 13, "effective_density_of_conduction_states_at_300_K_per_cm3": 1.2e+21, "distance_to_the_next_conduction_band_of_its_spin_eV": 0.0, "hole_mass_mₑ": 25, "hole_masses_by_direction_mₑ": {"at 6° from the normal to the ab plane": 12, "at 18° from the normal to the ac plane": 43, "at 9° from a": "over 50"}, "hole_density_of_states_mass_mₑ": 11, "effective_density_of_valence_states_at_300_K_per_cm3": 9.3e+20, "distance_to_the_next_valence_band_of_its_spin_eV": 0.07}, "structure": {"cell": {"a": 8, "b": 8.17, "c": 8.43, "alpha": 69.49, "beta": 62.62, "gamma": 67.87}, "sites": [["Ni", "1a", 0, 0, 0], ["Ni", "1h", 0.5, 0.5, 0.5], ["Ni", "2i", 0.1523, 0.5374, 0.3008], ["Ni", "2i", 0.2103, 0.3669, 0.8898], ["H", "2i", 0.4406, 0.3132, 0.0919], ["H", "2i", 0.4633, 0.6217, 0.8189], ["Se", "2i", 0.0676, 0.7368, 0.7363], ["Se", "2i", 0.2981, 0.1702, 0.5605], ["Se", "2i", 0.3246, 0.8297, 0.2027], ["O", "2i", 0.0373, 0.4462, 0.1701], ["O", "2i", 0.0503, 0.1914, 0.0623], ["O", "2i", 0.096, 0.3276, 0.5252], ["O", "2i", 0.1983, 0.7873, 0.1106], ["O", "2i", 0.2091, 0.0161, 0.7437], ["O", "2i", 0.2925, 0.6049, 0.7399], ["O", "2i", 0.306, 0.6372, 0.3768], ["O", "2i", 0.364, 0.2906, 0.6456], ["O", "2i", 0.4138, 0.3757, 0.1863], ["O", "2i", 0.4445, 0.2244, 0.9523]], "relaxed_in": "r²SCAN+U (U = 2.4 eV on Ni)", "starting_structure": "a measured one from the Crystallography Open Database"}, "ground_state": {"method": "r²SCAN+U", "program": "dft", "energy_above_hull_meV_per_atom": 0, "magnetic_order": "antiferromagnetic", "kind_of_order_is_decided_in_this_method": false}, "notes_on_the_results": {"notes": ["Electrons: 12.1 mₑ at 13° from [11−1], 32.7 at 23° from [1−10] and 65 at 15° from [011], with a harmonic mean of 23.3. Their density-of-states mass, with all bands and valleys, is 13.3 mₑ. At the edge's own wavevector, the next band of its spin lies 0.10 eV higher. Among the states within 0.1 eV of the edge, that vertical distance falls to zero.", "Holes: 12.2 mₑ at 6° from the normal to the ab plane, 42.6 at 18° from the normal to the ac plane and 67 at 9° from a, with a harmonic mean of 24.9. Their density-of-states mass, with all bands and valleys, is 11.1 mₑ. At the edge's own wavevector, the next band of its spin lies 0.13 eV lower. Among the states within 0.1 eV of the edge, that vertical distance falls to about 0.07 eV.", "The magnetic cell is twice as large as the crystal's primitive cell. That folds the bands, so the next band can be the same one, brought from another wavevector.", "The remaining notes are on the crystal's structure and ground state.", "The magnetic order is undecided, since the lowest states are too close to rank with confidence.", "In rougher runs, whose k-points may differ, another magnetic order lies only 1.2 meV per Ni above the one that is given, and has a gap in r²SCAN+U that is about 0.3 eV narrower."], "on_the_method": {"known_error": "We have no test on magnets or on bands as narrow as its electrons' and holes', whose masses depend strongly on the functional and the U, and whose real carriers often hop as small polarons."}}, "run_times": {"this_property": ["r²SCAN+U single point with band energies, 9 runs (72 atoms, 48 k-points, spin-polarised): from 1.7 min (bands at 1 k-point) to 6.7 min (bands at 160 k-points) on 16 vCPUs (AMD EPYC), summing to 41 min.", "BoltzTraP2, band interpolation and Boltzmann transport (72 atoms, 28 bands, 262 irreducible k-points): 9 s on 4 vCPUs (AMD EPYC).", "Together these used 11 vCPU-hours."]}}